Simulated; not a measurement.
{"formula": "GaAl7O12", "space_group": "R-3", "property": "point defect", "of": {"defect": "Ga on Al's site", "site": ["Al", "18f", 0.0017, 0.5011, 0.1475]}, "method": {"name": "HSE06 supercell at one k-point, with the atoms relaxed from where r²SCAN left them after a search in PBEsol, and corrected for its size, with r²SCAN's changes of energy in a larger supercell of 160 atoms", "program": "VASP 6.6.1, with our DFT code for the band gap and the permittivities, and pydefect 0.10.1 for the correction", "known_error": "This sort of defect wasn't checked systematically, but donors' levels deeper than 0.1 eV were 0.3 eV from measured ones on average, and anion vacancies' 0.5 eV; those tests had no larger supercell and no relaxation in the hybrid."}, "notes": ["An electron that might trap itself beside it wasn't sought. An element's sites are numbered in the order in which the structure lists them.", "The remaining notes are on the crystal's structure and ground state.", "The gap in r²SCAN is typically 20 to 30% too narrow, by our tests."], "caution": "Some of these results are doubtful; see the notes after them.", "values": {"stable_charges": null, "transition_levels": null}, "structure": {"cell": {"a": 9.575, "c": 13.056}, "sites": [["Ga", "6c", 0, 0, 0.1435], ["Al", "6c", 0, 0, 0.3511], ["Al", "18f", 0.0017, 0.5011, 0.1475], ["Al", "18f", 0.0024, 0.5004, 0.3514], ["O", "18f", 0.0005, 0.347, 0.7513], ["O", "18f", 0.0025, 0.1565, 0.2523], ["O", "18f", 0.0138, 0.179, 0.5833], ["O", "18f", 0.0139, 0.8276, 0.0815]], "relaxed_in": "r²SCAN", "starting_structure": "an ordered model of a disordered alloy, made by putting other elements into a structure from the Materials Project or the Crystallography Open Database and relaxing it with the learned potential PET-OMat"}, "ground_state": {"method": "r²SCAN", "program": "our DFT code", "energy_above_hull_meV_per_atom": 8, "magnetic_order": "none"}, "notes_on_the_results": {"notes": ["Charges from +2 to −2 were calculated, in a supercell of 80 atoms whose images lie 9.6 Å apart. There, at one mean-value k-point, away from Γ, VASP relaxed 142 defect structures with PBEsol, and then, with r²SCAN, the best at each charge that the defect held. A relaxation stops, often at its first step in the second functional, once it is predicted to gain under 4 meV more in the first or 8 meV in the second, and that gain is counted. One that runs out of steps may have up to 50 meV left. The size correction (after Kumagai and Oba) uses a static permittivity of 9.6 to 12.0 by axis. Each of three sites of Al had its own search through the charges. The numbers here are for the site Al2, on which the defect costs least in r²SCAN, to within 0.1 eV, in mid-gap.", "VASP then relaxed the perfect cell and five of the defect's structures in HSE06, on the same lattice. The perfect cell's atoms moved by up to 0.01 Å, which gained 0.01 eV, and the defect's structures were given the same moves beforehand. The valence-band top is the perfect cell's highest level, moved by r²SCAN's step from its k-point to the true top. The gap of 7.45 eV is HSE06's by our DFT code on r²SCAN's structure, plus the 0.05 eV by which relaxing widened it at the cell's k-point.", "With r²SCAN, VASP also relaxed the states that are stable or nearly so in a larger supercell, of 160 atoms whose images lie 11.9 Å apart, and corrected them likewise. That changed their energies by +0.01 eV at +1, 0.00 eV at 0, −0.07 eV at −1 and −0.24 eV at −2. HSE06 wasn't run in that cell, and its energies at those charges are given the same changes.", "Its levels in HSE06 aren't settled, since the study in r²SCAN, with self-interaction taken out, traps a hole on it, and the hybrid binds it less than that study does, and by under 0.6 eV if at all, starting from a structure from that study.", "Counting from the valence-band top, the study from r²SCAN's energies, in HSE06's gap of 7.40 eV on r²SCAN's structure, has (+1/0) at 0.91 eV; (0/−2) at 7.29 eV. That study's energy at a charge of +1 isn't plain r²SCAN's, whose self-interaction tends to spread a carrier. The trapped hole's energy is taken from its orbital, as calculated in the same structure without that carrier. Not all of that study's levels are settled.", "These further numbers aren't settled. By HSE06's own states, at +2, +1, 0, −1 and −2, (+1/0) lies 0.22 eV above the valence-band top, and (0/−2) lies 0.25 eV below the conduction-band bottom."]}, "run_times": {"this_property": ["Our DFT code, r²SCAN single point (40 atoms, 32 k-points): 21 s on 4 vCPUs (AMD EPYC 7R32).", "Our DFT code, HSE06 single point with band energies (40 atoms, 3×3×3 k-mesh, bands at 4 k-points): 71 s on 16 vCPUs (AMD EPYC 9R45).", "Our DFT code, r²SCAN single point with band energies (40 atoms, 54 k-points, bands at 4 k-points): 31 s on 4 vCPUs (AMD EPYC 7R43).", "Our DFT code, r²SCAN DFPT Γ-point phonons, permittivity and Born charges with their ground state (40 atoms, 32 k-points, further k-points of its own for the field's response): 69 s on 16 vCPUs (AMD EPYC).", "pydefect, finite-size charge corrections, 175 runs: 2 to 6 s each on 4 vCPUs, summing to 6.3 min.", "Its runs, timed or not, include those on the perfect crystal, and the semilocal search for the defect's structures."]}}